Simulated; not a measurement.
{"conductor": "RuAl (CsCl type)", "boundary": "Σ5 (310)[001] symmetric tilt boundary", "disorientation_deg": 36.9, "guest": "F as an interstitial", "series": ["The resistance that guests add to the Σ5 (310)[001] symmetric tilt boundary of RuAl (CsCl type)", "The resistance that F adds to conductors' grain boundaries"], "method": "Landauer transmission at zero bias between two semi-infinite perfect crystals, from plane-wave PAW DFT in our DFT code, in r²SCAN, PBEsol and LAK (the meta-GGA of Lebeda, Aschebrock and Kümmel), all on one structure. The junction's potential comes from a slab of 103 atoms, with about 15 Å or more of each crystal, k-points that span 38 Å or more, a Gaussian smearing of 0.1 eV and no search for lower electronic states. Each crystal's potential comes from a bulk run of its own. The plane waves fade out smoothly around 570 eV in r²SCAN, 510 eV in PBEsol and 570 eV in LAK. The conductance per area, G, is averaged over the electrons' energies at 300 K, with the atoms at rest, and is summed over 551 inequivalent k-points in r²SCAN, which the program refined. With G₁ and G₂ the perfect crystals' ballistic conductances, the specific resistance is 1/G − (1/G₁ + 1/G₂)/2, a formula that takes the arriving electrons' directions to be randomised. 1 fΩ m² is 10⁻¹⁵ Ω m². Those sizes and methods are of the cell with 3.55 guests per nm². The clean boundary has the same cutoffs, in its own repeat.", "structure_found_by": "The clean boundary is flat, ordered and at 0 K. 759 trials on interatomic potentials, ranked by the learned potential PET-MAD, proposed its forms, at the crystal's own composition. r²SCAN relaxed the best in a periodic bicrystal, whose boundaries are about 13 Å apart, and this is the lowest that ended soundly, or the simplest that ties with it. It was then set between two perfect crystals at r²SCAN's lattice, which were held at the offset of that bicrystal's grains, and r²SCAN relaxed the 18 Å between them again, in a slab with about 7 Å or more of each. At 1.18 guests per nm², a learned potential proposed the guest's sites, r²SCAN relaxed 7 of them, and the lowest sound one was taken. Each denser cell starts from that site in a smaller repeat, with no new search, so it needn't be the lowest form at its coverage, and whether it would form wasn't calculated. Every cell was relaxed as a bicrystal with guests at one of its two boundaries, whose grains could part and slide, and then between perfect crystals as the clean one was. The guests are an ordered array, and not a random one. The dilute guest had no moment over 0.1 μB, so no cell has spin.", "tests": "On 15 ordered grain boundaries in 11 conductors, 25 Å of each crystal in the slab changed the resistance by at most 0.5%. Relaxing a region about 10 Å thicker around each of those boundaries changed its resistance by at most 2%. As a second code, SIESTA with TBtrans repeated 200 of our smaller ordered boundaries in PBEsol, on the same structures and by the same formula. Of those, 95 had a guest, and 183 were drawn at random. It gave no result on 2 more. Our DFT code's whole resistance differed from SIESTA's by a median 1.3%, and by at most 20%. In seven null tests, in which the guest was the host's own atom in a shaken supercell, the resistance came within 1.5% of the clean boundary's, and our margin for a real change is twice that. Without the refined run, what the guests add in the main method moved by a median 0.2% of the clean boundary's resistance, and by at most 3%, in 51 cells of 19 cases. A null test at copper's coherent twin was then 3.6% off, so without that run the margin is 7% at a boundary that reflects under a tenth.", "lab_check": "We found no usable measurement of what a known amount of an impurity adds to a boundary's resistance. On elemental metals' clean boundaries this method missed its lab check, as in earlier studies, since real polycrystals resisted up to several times as much.", "the_dilute_site": {"about": "In r²SCAN, PBEsol and RPBE, on r²SCAN's structures, scaled to each method's lattice, at a fixed length and at 0 K. A negative energy favours the boundary over the guest's lowest such site in the bulk. In 20 tests, twice the area moved such an energy by about 0.04 eV on average (3 to 6% of the mean size), and by 0.2 eV at most. The lab check above isn't of these energies.", "sort": "an added atom", "distance_from_the_boundary's_plane_A": 0.48, "segregation_energy_eV": {"r²SCAN": -2.64, "PBEsol": -2.66, "RPBE": -2.63}}, "by_coverage": [{"guests_per_nm2": 1.18, "guests'_spacing_along_their_rows_and_between_those_A": [8.9, 9.5], "doubts": ["Some of these results are doubtful; see the notes after them."], "results": {"r²SCAN": {"specific_resistance_fOhm_m2": 2.42, "conductance_per_fOhm_m2": 0.3138, "perfect_crystal's_ballistic_conductance_per_fOhm_m2": 1.31, "percent_of_channels_reflected": 76.0, "program's_estimate_of_the_k_sum's_error_in_the_conductance_percent": 0.8}, "PBEsol": {"specific_resistance_fOhm_m2": 2.26, "conductance_per_fOhm_m2": 0.3313, "perfect_crystal's_ballistic_conductance_per_fOhm_m2": 1.31, "percent_of_channels_reflected": 74.8, "program's_estimate_of_the_k_sum's_error_in_the_conductance_percent": 0.9}, "LAK": {"specific_resistance_fOhm_m2": 2.62, "conductance_per_fOhm_m2": 0.295, "perfect_crystal's_ballistic_conductance_per_fOhm_m2": 1.3, "percent_of_channels_reflected": 77.3, "program's_estimate_of_the_k_sum's_error_in_the_conductance_percent": 0.7}}, "clean_boundary's_specific_resistance_fOhm_m2": {"r²SCAN": 2.39, "PBEsol": 2.25, "LAK": 2.57}, "added_resistance_fOhm_m2": {"r²SCAN": 0.03, "PBEsol": 0.01, "LAK": 0.05}, "added_as_percent_of_the_clean": {"r²SCAN": 1, "PBEsol": 0, "LAK": 2}, "agreement": "The change is within our margin of 3% in every method.", "in_r²SCAN": {"guest's_neighbours_within_1.25_times_its_shortest_bonds_A": {"Al": [1.73, 1.74]}, "widening_over_the_clean_boundary_A": 0.16, "grains'_slide_from_the_start_A": 0.04, "largest_change_in_a_distance_under_3.5_A_from_the_start_A": 0.04, "guest's_Bader_charge_e": -1.02}, "notes_on_the_results": {"doubts": ["In r²SCAN and PBEsol and LAK this cell or the clean one lacks the second, refined self-consistent run, so their difference is less sure.", "In the transmission's longer slab r²SCAN leaves a force of 0.12 eV/Å on a relaxed atom."]}}, {"guests_per_nm2": 3.55, "guests'_spacing_along_their_rows_and_between_those_A": [3.0, 9.4], "doubts": ["Some of these results are doubtful; see the notes after them."], "results": {"r²SCAN": {"specific_resistance_fOhm_m2": 2.12, "conductance_per_fOhm_m2": 0.3462, "perfect_crystal's_ballistic_conductance_per_fOhm_m2": 1.31, "percent_of_channels_reflected": 73.5, "program's_estimate_of_the_k_sum's_error_in_the_conductance_percent": 0.8}, "PBEsol": {"specific_resistance_fOhm_m2": 2.02, "conductance_per_fOhm_m2": 0.3599, "perfect_crystal's_ballistic_conductance_per_fOhm_m2": 1.31, "percent_of_channels_reflected": 72.6, "program's_estimate_of_the_k_sum's_error_in_the_conductance_percent": 0.7}, "LAK": {"specific_resistance_fOhm_m2": 2.32, "conductance_per_fOhm_m2": 0.3233, "perfect_crystal's_ballistic_conductance_per_fOhm_m2": 1.3, "percent_of_channels_reflected": 75.2, "program's_estimate_of_the_k_sum's_error_in_the_conductance_percent": 0.8}}, "clean_boundary's_specific_resistance_fOhm_m2": {"r²SCAN": 2.39, "PBEsol": 2.25, "LAK": 2.57}, "added_resistance_fOhm_m2": {"r²SCAN": -0.27, "PBEsol": -0.23, "LAK": -0.24}, "added_as_percent_of_the_clean": {"r²SCAN": -11, "PBEsol": -10, "LAK": -10}, "agreement": "All 3 methods with a value have it lower the resistance, by 10% to 11%.", "in_r²SCAN": {"guest's_neighbours_within_1.25_times_its_shortest_bonds_A": {"Al": [1.75, 1.78]}, "widening_over_the_clean_boundary_A": 0.43, "grains'_slide_from_the_start_A": 0.12, "largest_change_in_a_distance_under_3.5_A_from_the_start_A": 0.38, "guest's_Bader_charge_e": "left out, as the program doubted its basins"}, "notes_on_the_results": {"doubts": ["In r²SCAN and PBEsol and LAK this cell or the clean one lacks the second, refined self-consistent run, so their difference is less sure.", "In the transmission's longer slab r²SCAN leaves a force of 0.11 eV/Å on a relaxed atom."]}}], "the_boundary": {"about": "In r²SCAN, for the clean boundary in the periodic bicrystal. A bond joins unlike atoms within 3.23 Å. An atom is disturbed if its neighbours lie, as a root mean square, over a tenth of the shortest bond from their places in either grain.", "lattice_constants_A": [2.983, 2.983, 2.983], "energy_J_m2": 1.424, "excess_volume_A3_per_A2": 0.25, "repeat's_area_A2": 28.1, "the_boundary's_plane_is": "no mirror or glide plane", "disturbed_atoms_per_nm2": 42.6, "net_bonds_missing_per_nm2": 21.3, "shortest_distances_A": {"bicrystal": {"Al–Al": 2.65, "Al–Ru": 2.41, "Ru–Ru": 2.57}, "bulk": {"Al–Al": 2.98, "Al–Ru": 2.58, "Ru–Ru": 2.98}}}, "structure_at_3.55_guests_per_nm2": {"guest's_place_among_the_atoms_between_counted_from_0": 20, "repeat_in_the_plane_A": [[2.983, 0.0, 0.0], [0.0, 9.4332, 0.0]], "lower_crystal": {"fills_the_heights_below_A": 3.135, "vectors_A": [[2.983, 0.0, 0.0], [0.0, 9.4332, 0.0], [0.0, -2.83, 0.9433]], "atoms_A": [["Ru", -1.491, 6.684, 4.55], ["Al", 0.001, 5.741, 6.437]]}, "atoms_between_A": [["Al", 0.001, 4.792, 3.61], ["Ru", 1.492, 0.079, 3.599], ["Al", 0.001, 1.964, 4.546], ["Ru", 1.492, 6.683, 4.539], ["Al", 0.001, 8.572, 5.494], ["Ru", 1.492, 3.845, 5.505], ["Al", 0.001, 5.748, 6.415], ["Ru", 1.492, 1.032, 6.433], ["Ru", 1.492, 7.618, 7.371], ["Al", 0.001, 2.884, 7.41], ["Ru", 1.493, 4.792, 8.296], ["Al", 0.001, 0.114, 8.295], ["Al", 0.001, 6.598, 9.257], ["Ru", 1.493, 1.97, 9.361], ["Al", 0.001, 3.896, 10.093], ["Ru", 1.493, 8.531, 10.143], ["Al", 0.001, 0.901, 11.127], ["Ru", 1.493, 5.559, 11.403], ["Al", 0.001, 7.494, 11.758], ["Ru", 0.001, 3.1, 12.489], ["F", 0.001, 8.416, 13.279], ["Ru", 1.493, 1.186, 13.34], ["Al", 0.001, 5.451, 13.645], ["Ru", 1.493, 3.58, 14.549], ["Al", 0.001, 8.111, 15.006], ["Al", 0.001, 1.666, 15.502], ["Ru", 1.493, 6.254, 15.627], ["Ru", 1.493, 9.255, 16.529], ["Al", 0.001, 4.437, 16.609], ["Ru", 1.493, 2.579, 17.444], ["Al", 0.001, 7.308, 17.544], ["Al", 0.001, 0.732, 18.454], ["Ru", 1.493, 5.425, 18.476], ["Al", 0.001, 3.526, 19.363], ["Ru", 1.493, 8.274, 19.385], ["Al", 0.001, 6.38, 20.341], ["Ru", 1.493, 1.662, 20.33], ["Al", 0.001, 9.209, 21.273], ["Ru", 1.493, 4.48, 21.275]], "upper_crystal": {"fills_the_heights_above_A": 21.745, "vectors_A": [[-2.983, 0.0, 0.0], [0.0, -9.4332, 0.0], [0.0, 2.83, 0.9433]], "atoms_A": [["Ru", 1.493, 2.603, 17.5], ["Al", 0.001, 3.546, 19.386]]}}, "run_times": ["r²SCAN relaxation between two leads, in our DFT code, 3 runs (66 to 199 atoms): 13 to 24 s each on one H200.", "r²SCAN relaxation of a bicrystal and its third vector, in our DFT code, 2 runs (156 to 157 atoms): 12 to 16 s each on one H200.", "r²SCAN transmission in our DFT code (307 atoms): 422 s on one H100.", "PBEsol transmission in our DFT code (307 atoms): 232 s on one H100.", "LAK transmission in our DFT code (307 atoms): 321 s on one H100.", "r²SCAN transmission in our DFT code, 2 runs (102 to 103 atoms): 321 to 658 s each on 32 vCPUs (AMD EPYC).", "PBEsol transmission in our DFT code, 2 runs (102 to 103 atoms): 265 to 389 s each on 32 vCPUs (AMD EPYC).", "LAK transmission in our DFT code, 2 runs (102 to 103 atoms): 1,128 to 1,831 s each on 32 vCPUs (Intel Xeon).", "r²SCAN relaxation of a bicrystal and its third vector, in our DFT code, 2 runs (52 to 53 atoms): 79 to 126 s each on 16 vCPUs (AMD EPYC)."]}